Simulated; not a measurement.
{"formula": "Y3Se2", "space_group": "P-3m1", "property": "magnetic ground state among collinear orders", "method": {"name": "r²SCAN+rVV10", "program": "dft", "known_error": "On metals with no moment on V to Ni or in an f shell in our tests, it told rightly whether a magnet has a net moment or is an antiferromagnet in 4 of 7, gave moments to 7 of 18 that have no magnetic order, and made weak magnets' moments several times too large. Its competing phases and elements may have used any of our builds. Put on one zero, their energies agreed within 0.13 meV per atom in nine of ten, but about one magnetic run in fifty ended in another state."}, "notes": ["The moments are spins alone, and a site's is that within a sphere whose radius is about 0.4 of its atom's shortest bond.", "A label such as Y1 counts that element's sites, in the structure's order.", "The polarisation is averaged over about 0.1 eV."], "caution": "Some of these results are doubtful; see the notes after them.", "structure": {"cell": {"a": 3.906, "c": 9.922}, "sites": [["Y", "1a", 0, 0, 0], ["Y", "2d", "1/3", "2/3", 0.3579], ["Se", "2d", "1/3", "2/3", 0.8252]], "relaxed_in": "r²SCAN+rVV10", "starting_structure": "a calculated one from the Alexandria database"}, "values": {"magnetic_order": "ferromagnetic", "kind_of_order_is_decided_in_this_method": false, "net_moment_μB_per_formula_unit": 0.89, "magnetisation_T": 0.079, "site_moments_μB": {"Y1": -0.04, "Y2": 0.18}, "spin_polarisation_at_fermi_level_percent": 2, "list_of_orders": [{"order": "parallel spins", "energy_meV_per_magnetic_atom": 0}, {"order": "spins opposed in all of the Y2–Y2 pairs at 7.45 Å", "energy_meV_per_magnetic_atom": 2.0}, {"order": "no moments", "energy_meV_per_magnetic_atom": 7.0}]}, "ground_state": {"method": "r²SCAN+rVV10", "program": "dft", "energy_above_hull_meV_per_atom": 39}, "notes_on_the_results": {"notes": ["By their coarse meshes of k-points, the list's energies can be several meV off.", "The crystal lies 39 meV per atom above another structure of this formula, one from Alexandria in space group R-3m.", "The magnetic order is undecided, since the lowest states are too close to rank with confidence. One of them has opposed spins and no net moment, and the values are for another. DFT often gives a metal weak moments that the real one lacks, so this one's may not be real.", "This is the lowest state found from nine collinear starts. The list's distances and energies, per magnetic atom, are from rougher runs with fewer k-points, on the structure relaxed from parallel spins. With the two compared states relaxed and with the full k-points, the best other state lies 2.1 meV per magnetic atom higher. The atoms that count as magnetic here are 2/3 of the Y."]}}